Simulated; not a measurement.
{"material": "Sn on InAlP₂(001)", "family": "semiconductors under one contact", "design": {"semiconductor": "InAlP2", "face": "(001)", "contact": "Sn"}, "name": "Sn on InAlP₂(001)", "semiconductor": "InAlP2", "semiconductor_face": "(001)", "contact": "Sn", "contact_structure": "white tin", "contact_space_group": "I4_1/amd", "spin": "none, so any magnetic order is left out", "terminating_element": null, "segregated_element": null, "method": "Periodic cells of alternating semiconductor and contact, each with two interfaces and its own orientation of the contact, which takes the strain. The learned potential PET-MAD chose each cell's endings and arrangement. Our DFT code then relaxed all but the semiconductor's middle in r²SCAN (PAW, 480 eV). A barrier joins r²SCAN's Fermi level to the bulk's HSE06 band edges through the electrostatic potential in that middle, with spin–orbit coupling in the valence edge. It and the interface energy are means of the cell's two interfaces. The interface energy is against the bulk semiconductor and the strained contact, whose strain energy is the learned potential's, at the chemical potentials given, which are in the middle of any range that is left free, and against the pure element for any added atoms. That with no reservoir has each cell at the potentials that favour it least, of those that the two crystals allow with the difference between the two mixed elements held as given. A relaxation has settled once its forces are under 0.12 eV/Å and the next step promises under 0.03 eV, or once they are under 0.35 eV/Å and two steps have gained under 0.03 eV.", "check_against_measurements": {"summary": "The calculated electron barriers were compared with 84 published values, for cleanly laid metals and a few silicides on 16 semiconductors, and their difference between two semiconductors under one contact was 0.42 eV off (root mean square), or 0.38 eV without two partly finished cases. Diamond, SiC, GaN and ZnO were then set aside, as their barriers had been 0.6 to 1.2 eV off in separate checks of changing the contact, and on the other eleven it was 0.30 eV off, against 0.58 eV for predicting none, with barriers that were 0.16 eV too low on average, and nearly 0.4 eV on ZnS, ZnTe and CdTe. The difference between two contacts on one III–V crystal was worse than predicting none, and so was that between two nitrides or other such compounds on Si or Ge. On Ge, counting a later comparison, six of the seven contacts that were calculated under 0.35 eV measure 0.49 to 0.60. The ordered alloys, InAs, GaSb, AlSb, AlP, BP, BAs, BeTe, CdSe, the polar faces of CdS, compound contacts on any of these but Si and Ge, hole barriers, interface energies and the effect of changing the face are unchecked.", "properties": {"electron barrier": {"bar": "missed, with an error in a change of 0.42 eV, against a bar of 0.40 and 1.50 for predicting no change, once two partly finished cases are counted", "least_change_taken_as_resolved": "0.45 eV"}}, "failed": {"a barrier's change between two contacts on one III–V crystal": "an error in a change of 0.22 eV, against a bar of 0.40 and 0.17 for predicting no change", "a barrier's change between two nitrides or other such compounds on Si or Ge": "an error in a change of 0.36 eV, against a bar of 0.40 and 0.26 for predicting no change"}}, "notes": ["every interface is clean and at 0 K; the search lets the outer 3 to 4 Å of each crystal mix, which for a reactive metal can take up most or all of the contact, as that may be only 11 Å thick", "the search is short and can miss the lowest arrangement, and the barriers have no image lowering or band bending", "the k-mesh is shifted to leave out the zone's centre, so states at a band's very edge aren't sampled; a negative barrier means that the Fermi level lies in the band, and its size is rough", "VASP supplied the band edges' small steps from the k-mesh to the true extrema, and the spin–orbit shift", "the two mixed elements' chemical potentials differ as the energies of formation of InP and AlP do, or as nearly as the contact allows", "InAlP₂ is an ordered crystal, which stands for the alloy with equal parts"], "caution": "Some of these results are doubtful; see the notes after them.", "electron_barrier_eV": 0.83, "hole_barrier_eV": 1.4, "hse06_band_gap_eV": 2.23, "interface_energy_J_per_m2": 0.44, "interface_energy_with_no_reservoir_J_per_m2": 0.62, "values_are": "means over the cells", "cells_without_a_result": 0, "barrier_standard_error_eV": 0.14, "barrier_standard_error_is": "from these cells' scatter", "chemical_potentials_against_the_elements_eV": {"In": -0.36, "Al": -1.1, "P": -0.36, "Sn": 0.0}, "cells": [{"contact_face": "(100)", "contact_strains_percent": [4.4, -1.3], "area_angstrom2": 96.6, "formula": "Al24In24P54Sn48", "electron_barrier_eV": 0.69, "hole_barrier_eV": 1.54, "interface_energy_J_per_m2": 0.41, "rough_electron_barriers_at_the_semiconductors_upper_and_lower_faces_from_the_field_in_its_middle_eV": [0.75, 0.63], "k_mesh": [4, 4, 1], "largest_force_eV_per_angstrom": 0.092, "relaxation_settled": true, "thickest_mixed_layer_angstrom": 0.0, "contact_atoms": 48, "contact_atoms_over_3.6_angstrom_from_the_semiconductors": 36, "structure_from_the_learned_potential": {"lattice_angstrom": [[4.012, 8.024, 0.0], [-8.024, 8.024, 0.0], [-4.173, -0.067, 40.46]], "species": ["Sn", "Sn", "Sn", "Sn", "Sn", "Sn", "Sn", "Sn", "Sn", "Sn", "Sn", "Sn", "Sn", "Sn", "Sn", "Sn", "Sn", "Sn", "Sn", "Sn", "P", "P", "P", "P", "P", "P", "In", "In", "In", "In", "In", "In", "P", "P", "P", "P", "P", "P", "Al", "Al", "Al", "Al", "Al", "Al", "P", "P", "P", "P", "P", "P", "In", "In", "In", "In", "In", "In", "P", "P", "P", "P", "P", "P", "Al", "Al", "Al", "Al", "Al", "Al", "P", "P", "P", "P", "P", "P", "In", "In", "In", "In", "In", "In", "P", "P", "P", "P", "P", "P", "Al", "Al", "Al", "Al", "Al", "Al", "P", "P", "P", "P", "P", "P", "In", "In", "In", "In", "In", "In", "P", "P", "P", "P", "P", "P", "Al", "Al", "Al", "Al", "Al", "Al", "P", "P", "P", "P", "P", "P", "Sn", "Sn", "Sn", "Sn", "Sn", "Sn", "Sn", "Sn", "Sn", "Sn", "Sn", "Sn", "Sn", "Sn", "Sn", "Sn", "Sn", "Sn", "Sn", "Sn", "Sn", "Sn", "Sn", "Sn", "Sn", "Sn", "Sn", "Sn"], "cartesian_positions_angstrom": [[-6.539, 8.97, -17.46], [-2.09, 3.766, -18.46], [-5.46, 5.116, -18.371], [-2.946, 6.764, -18.051], [2.895, 7.576, -18.204], [0.715, 3.886, -17.364], [-3.631, 9.724, -17.516], [-0.033, 7.317, -17.428], [-0.481, 10.264, -17.552], [-4.266, 12.826, -17.455], [0.681, 5.873, -14.88], [-4.437, 14.159, -14.815], [-3.38, 9.824, -14.637], [-0.525, 10.297, -14.645], [0.003, 3.571, -13.094], [-4.051, 12.04, -12.96], [0.019, 0.497, -13.097], [-3.945, 7.54, -12.958], [0.043, 8.006, -13.016], [-4.061, 4.537, -12.93], [-6.014, 8.028, -11.458], [-1.99, 4.035, -11.446], [-6.073, 11.988, -11.392], [-2.046, 12.114, -11.349], [-1.946, 7.962, -11.369], [2.06, 8.087, -11.423], [-1.998, 10.033, -9.87], [2.009, 6.037, -9.89], [-5.987, 10.003, -9.827], [1.976, 10.067, -9.841], [-1.943, 5.986, -9.795], [-2.059, 14.106, -9.797], [-0.002, 2.008, -8.314], [-4.008, 6.027, -8.313], [-3.988, 10.028, -8.294], [-0.012, 10.041, -8.293], [0.049, 6.019, -8.274], [-4.052, 14.057, -8.276], [-4.001, 8.023, -6.985], [0.018, 4.004, -6.985], [-4.015, 4.028, -6.989], [-0.012, 0.019, -6.981], [0.005, 8.035, -6.982], [-4.009, 12.039, -6.986], [-2.004, 12.038, -5.706], [-6.017, 8.023, -5.713], [2.016, 4.006, -5.7], [2.003, 8.029, -5.696], [-2.0, 4.013, -5.714], [-2.0, 8.022, -5.703], [-2.006, 10.03, -4.14], [-6.018, 6.018, -4.14], [-6.018, 10.03, -4.14], [2.006, 6.018, -4.14], [2.006, 10.03, -4.14], [-2.006, 6.018, -4.14], [0.0, 10.03, -2.588], [-4.012, 6.018, -2.588], [-4.012, 10.03, -2.588], [-4.012, 14.041, -2.588], [0.0, 2.006, -2.588], [0.0, 6.018, -2.588], [0.0, 12.035, -1.294], [-4.012, 8.024, -1.294], [-4.012, 12.035, -1.294], [0.0, 0.0, -1.294], [0.0, 4.012, -1.294], [0.0, 8.024, -1.294], [-2.006, 12.035, 0.0], [-6.018, 8.024, 0.0], [2.006, 4.012, 0.0], [2.006, 8.024, 0.0], [-2.006, 4.012, 0.0], [-2.006, 8.024, 0.0], [-2.006, 10.03, 1.552], [-6.018, 6.018, 1.552], [-6.018, 10.03, 1.552], [2.006, 6.018, 1.552], [2.006, 10.03, 1.552], [-2.006, 6.018, 1.552], [0.0, 10.03, 3.104], [-4.012, 6.018, 3.104], [-4.012, 10.03, 3.104], [-4.012, 14.041, 3.104], [0.0, 2.006, 3.104], [0.0, 6.018, 3.104], [0.0, 12.035, 4.398], [-4.012, 8.024, 4.398], [-4.012, 12.035, 4.398], [0.0, 0.0, 4.398], [0.0, 4.012, 4.398], [0.0, 8.024, 4.398], [-2.008, 12.038, 5.709], [-6.017, 8.021, 5.701], [2.01, 3.996, 5.712], [2.005, 7.999, 5.7], [-2.007, 4.0, 5.698], [-2.005, 8.036, 5.699], [-2.011, 6.021, 7.212], [1.993, 10.009, 7.224], [2.009, 6.002, 7.251], [-2.009, 14.049, 7.245], [-2.015, 10.036, 7.25], [-6.016, 10.014, 7.254], [-4.002, 6.064, 8.798], [0.001, 10.037, 8.802], [-0.02, 5.971, 8.784], [-0.018, 1.947, 8.8], [-4.004, 14.036, 8.836], [-4.013, 10.021, 8.844], [-3.983, 4.061, 10.052], [-0.025, 7.994, 10.035], [-0.038, 3.947, 10.061], [-4.001, 8.028, 10.149], [-4.009, 12.033, 10.116], [3.997, 8.004, 10.14], [-1.948, 12.03, 11.371], [-2.017, 4.003, 11.416], [1.956, 3.997, 11.357], [-1.966, 7.978, 11.436], [1.937, 7.978, 11.392], [-6.024, 8.03, 11.464], [-1.481, 10.024, 12.963], [1.529, 9.989, 12.965], [-5.938, 10.104, 13.077], [1.482, 5.964, 12.985], [-5.944, 5.971, 13.05], [-1.57, 5.956, 13.12], [-4.255, 13.531, 14.748], [-3.596, 10.557, 14.889], [-0.243, 2.047, 14.808], [-3.874, 5.752, 15.089], [4.512, 7.794, 16.459], [1.243, 10.523, 17.493], [1.599, 7.634, 17.441], [-0.907, 4.454, 16.333], [-6.121, 12.772, 17.0], [-4.413, 8.259, 16.52], [-1.337, 11.694, 16.752], [-1.417, 8.194, 17.317], [-4.532, 8.813, 19.446], [-5.109, 11.703, 19.517], [1.79, 7.405, 20.37], [-2.888, 2.532, 20.415], [-3.757, 5.632, 20.53], [-0.978, 6.182, 19.514], [-1.677, 9.46, 20.026], [-2.407, 13.004, 19.217], [-7.321, 7.818, 19.586], [-0.159, 3.309, 19.337]]}, "structure_relaxed_in_r2scan": {"lattice_angstrom": [[4.012, 8.024, 0.0], [-8.024, 8.024, 0.0], [-4.161, -0.05, 40.513]], "species": ["Sn", "Sn", "Sn", "Sn", "Sn", "Sn", "Sn", "Sn", "Sn", "Sn", "Sn", "Sn", "Sn", "Sn", "Sn", "Sn", "Sn", "Sn", "Sn", "Sn", "P", "P", "P", "P", "P", "P", "In", "In", "In", "In", "In", "In", "P", "P", "P", "P", "P", "P", "Al", "Al", "Al", "Al", "Al", "Al", "P", "P", "P", "P", "P", "P", "In", "In", "In", "In", "In", "In", "P", "P", "P", "P", "P", "P", "Al", "Al", "Al", "Al", "Al", "Al", "P", "P", "P", "P", "P", "P", "In", "In", "In", "In", "In", "In", "P", "P", "P", "P", "P", "P", "Al", "Al", "Al", "Al", "Al", "Al", "P", "P", "P", "P", "P", "P", "In", "In", "In", "In", "In", "In", "P", "P", "P", "P", "P", "P", "Al", "Al", "Al", "Al", "Al", "Al", "P", "P", "P", "P", "P", "P", "Sn", "Sn", "Sn", "Sn", "Sn", "Sn", "Sn", "Sn", "Sn", "Sn", "Sn", "Sn", "Sn", "Sn", "Sn", "Sn", "Sn", "Sn", "Sn", "Sn", "Sn", "Sn", "Sn", "Sn", "Sn", "Sn", "Sn", "Sn"], "cartesian_positions_angstrom": [[-6.504, 8.884, -17.478], [-2.096, 3.81, -18.446], [-5.471, 5.13, -18.428], [-2.951, 6.805, -17.977], [2.878, 7.522, -18.294], [0.783, 3.8, -17.381], [-3.64, 9.763, -17.495], [-0.045, 7.363, -17.441], [-0.531, 10.265, -17.58], [-4.261, 12.812, -17.409], [0.704, 5.885, -14.964], [-4.4, 14.182, -14.834], [-3.424, 9.832, -14.632], [-0.552, 10.283, -14.669], [-0.03, 3.596, -13.104], [-4.069, 12.064, -12.951], [0.056, 0.488, -13.083], [-3.955, 7.548, -12.936], [0.057, 7.989, -13.033], [-4.063, 4.516, -12.925], [-5.998, 8.017, -11.421], [-2.013, 4.042, -11.424], [-6.1, 11.998, -11.39], [-2.046, 12.098, -11.348], [-1.943, 7.971, -11.37], [2.072, 8.072, -11.429], [-1.999, 10.026, -9.873], [2.006, 6.035, -9.899], [-5.98, 10.008, -9.836], [1.965, 10.056, -9.859], [-1.948, 5.99, -9.8], [-2.059, 14.092, -9.797], [-0.006, 2.007, -8.316], [-4.009, 6.025, -8.299], [-3.987, 10.03, -8.283], [-0.015, 10.036, -8.285], [0.046, 6.017, -8.267], [-4.056, 14.054, -8.269], [-4.006, 8.02, -6.99], [0.016, 3.999, -6.994], [-4.012, 4.026, -6.994], [-0.014, 0.02, -6.991], [0.002, 8.029, -6.987], [-4.01, 12.038, -6.988], [-2.004, 12.038, -5.694], [-6.022, 8.025, -5.7], [2.013, 4.007, -5.689], [2.002, 8.029, -5.686], [-1.999, 4.012, -5.701], [-2.004, 8.024, -5.692], [-2.006, 10.03, -4.14], [-6.018, 6.018, -4.14], [-6.018, 10.03, -4.14], [2.006, 6.018, -4.14], [2.006, 10.03, -4.14], [-2.006, 6.018, -4.14], [0.0, 10.03, -2.588], [-4.012, 6.018, -2.588], [-4.012, 10.03, -2.588], [-4.012, 14.041, -2.588], [0.0, 2.006, -2.588], [0.0, 6.018, -2.588], [0.0, 12.035, -1.294], [-4.012, 8.024, -1.294], [-4.012, 12.035, -1.294], [0.0, 0.0, -1.294], [0.0, 4.012, -1.294], [0.0, 8.024, -1.294], [-2.006, 12.035, 0.0], [-6.018, 8.024, 0.0], [2.006, 4.012, 0.0], [2.006, 8.024, 0.0], [-2.006, 4.012, 0.0], [-2.006, 8.024, 0.0], [-2.006, 10.03, 1.552], [-6.018, 6.018, 1.552], [-6.018, 10.03, 1.552], [2.006, 6.018, 1.552], [2.006, 10.03, 1.552], [-2.006, 6.018, 1.552], [0.0, 10.03, 3.104], [-4.012, 6.018, 3.104], [-4.012, 10.03, 3.104], [-4.012, 14.041, 3.104], [0.0, 2.006, 3.104], [0.0, 6.018, 3.104], [0.0, 12.035, 4.398], [-4.012, 8.024, 4.398], [-4.012, 12.035, 4.398], [0.0, 0.0, 4.398], [0.0, 4.012, 4.398], [0.0, 8.024, 4.398], [-2.009, 12.042, 5.697], [-6.018, 8.024, 5.692], [2.009, 4.002, 5.696], [2.006, 8.004, 5.693], [-2.008, 4.005, 5.689], [-2.006, 8.035, 5.692], [-2.009, 6.02, 7.231], [1.999, 10.014, 7.236], [2.014, 6.0, 7.262], [-2.012, 14.05, 7.257], [-2.015, 10.039, 7.258], [-6.013, 10.02, 7.259], [-4.008, 6.062, 8.791], [0.001, 10.046, 8.791], [-0.012, 5.97, 8.781], [-0.009, 1.957, 8.79], [-4.004, 14.036, 8.832], [-4.015, 10.031, 8.829], [-3.99, 4.059, 10.064], [-0.018, 8.001, 10.032], [-0.022, 3.949, 10.078], [-4.014, 8.035, 10.144], [-4.013, 12.032, 10.13], [4.014, 8.012, 10.141], [-1.956, 12.006, 11.382], [-2.013, 4.014, 11.398], [1.965, 4.017, 11.374], [-1.973, 7.986, 11.392], [1.953, 8.002, 11.36], [-6.019, 8.04, 11.464], [-1.493, 9.994, 12.982], [1.526, 10.005, 12.95], [-5.891, 10.108, 13.108], [1.495, 6.012, 12.99], [-5.961, 5.961, 13.049], [-1.586, 5.988, 13.094], [-4.252, 13.609, 14.787], [-3.544, 10.63, 14.99], [-0.246, 2.099, 14.79], [-3.879, 5.745, 15.117], [4.463, 7.875, 16.503], [1.282, 10.515, 17.532], [1.54, 7.576, 17.306], [-0.965, 4.501, 16.321], [-6.116, 12.597, 16.956], [-4.458, 8.262, 16.485], [-1.32, 11.653, 16.817], [-1.442, 8.125, 17.294], [-4.5, 8.75, 19.392], [-5.081, 11.635, 19.527], [1.789, 7.432, 20.321], [-2.838, 2.543, 20.453], [-3.758, 5.733, 20.539], [-1.0, 6.159, 19.516], [-1.667, 9.542, 20.012], [-2.407, 12.974, 19.227], [-7.311, 7.75, 19.644], [-0.119, 3.318, 19.227]]}}, {"contact_face": "(110)", "contact_strains_percent": [0.8, -3.6], "area_angstrom2": 64.4, "formula": "Al16In16P36Sn39", "electron_barrier_eV": 0.97, "hole_barrier_eV": 1.26, "interface_energy_J_per_m2": 0.47, "k_mesh": [4, 4, 1], "largest_force_eV_per_angstrom": 0.09, "relaxation_settled": true, "thickest_mixed_layer_angstrom": 0.0, "contact_atoms": 39, "contact_atoms_over_3.6_angstrom_from_the_semiconductors": 31, "structure_from_the_learned_potential": {"lattice_angstrom": [[-8.024, 0.0, 0.0], [-4.012, -8.024, 0.0], [-0.225, 1.849, 41.445]], "species": ["Sn", "Sn", "Sn", "Sn", "Sn", "Sn", "Sn", "Sn", "Sn", "Sn", "P", "P", "P", "P", "In", "In", "In", "In", "P", "P", "P", "P", "Al", "Al", "Al", "Al", "P", "P", "P", "P", "In", "In", "In", "In", "P", "P", "P", "P", "Al", "Al", "Al", "Al", "P", "P", "P", "P", "In", "In", "In", "In", "P", "P", "P", "P", "Al", "Al", "Al", "Al", "P", "P", "P", "P", "In", "In", "In", "In", "P", "P", "P", "P", "Al", "Al", "Al", "Al", "P", "P", "P", "P", "Sn", "Sn", "Sn", "Sn", "Sn", "Sn", "Sn", "Sn", "Sn", "Sn", "Sn", "Sn", "Sn", "Sn", "Sn", "Sn", "Sn", "Sn", "Sn", "Sn", "Sn", "Sn", "Sn", "Sn", "Sn", "Sn", "Sn", "Sn", "Sn"], "cartesian_positions_angstrom": [[-10.011, -6.729, -15.778], [-5.978, -4.996, -15.805], [-2.006, -0.003, -15.708], [-1.893, -3.671, -15.728], [-7.48, -1.876, -14.798], [-4.407, -2.061, -14.742], [-3.99, -7.531, -12.998], [-7.987, -4.463, -13.068], [-8.022, -7.526, -13.048], [-4.038, -4.494, -12.994], [-6.02, -7.971, -11.417], [-10.009, -4.053, -11.437], [-10.006, -7.946, -11.391], [-6.028, -4.07, -11.376], [-2.003, -2.005, -9.924], [-6.014, -1.991, -9.909], [-10.019, -5.989, -9.788], [-6.022, -6.029, -9.777], [-4.004, -2.0, -8.338], [-8.024, -1.999, -8.338], [-8.023, -6.013, -8.238], [-4.005, -6.011, -8.251], [-4.008, -3.989, -6.992], [-8.019, -3.986, -6.988], [-4.01, -0.013, -6.985], [-8.02, -0.009, -6.992], [-2.002, -4.003, -5.7], [-6.013, -4.003, -5.7], [-10.028, -8.033, -5.699], [-6.013, -8.031, -5.7], [-10.03, -6.018, -4.14], [-6.018, -6.018, -4.14], [-6.018, -2.006, -4.14], [-2.006, -2.006, -4.14], [-8.024, -6.018, -2.588], [-4.012, -6.018, -2.588], [-4.012, -2.006, -2.588], [-8.024, -2.006, -2.588], [-8.024, -4.012, -1.294], [-4.012, -4.012, -1.294], [-8.024, -8.024, -1.294], [0.0, 0.0, -1.294], [-2.006, -4.012, 0.0], [-6.018, -4.012, 0.0], [-10.03, -8.024, 0.0], [-6.018, -8.024, 0.0], [-10.03, -6.018, 1.552], [-6.018, -6.018, 1.552], [-6.018, -2.006, 1.552], [-2.006, -2.006, 1.552], [-8.024, -6.018, 3.104], [-4.012, -6.018, 3.104], [-4.012, -2.006, 3.104], [-8.024, -2.006, 3.104], [-8.024, -4.012, 4.398], [-4.012, -4.012, 4.398], [-8.024, -8.024, 4.398], [0.0, 0.0, 4.398], [-2.007, -4.02, 5.701], [-6.014, -4.017, 5.7], [-10.028, -8.031, 5.692], [-6.017, -8.028, 5.691], [-6.018, -6.026, 7.243], [-2.009, -2.005, 7.241], [-6.021, -2.007, 7.245], [-10.031, -6.031, 7.245], [-4.013, -1.978, 8.802], [-8.029, -2.035, 8.81], [-4.014, -6.065, 8.803], [-8.023, -6.007, 8.809], [-4.009, -4.021, 10.033], [-8.027, -0.053, 10.121], [-8.027, -4.022, 10.131], [-8.017, -7.99, 10.117], [-2.054, -4.034, 11.378], [-5.974, -4.017, 11.365], [-6.015, -0.002, 11.42], [-2.008, -0.029, 11.435], [-10.485, -6.013, 13.047], [-2.442, -2.068, 13.055], [-5.606, -2.031, 13.041], [-5.628, -5.996, 13.046], [-8.054, -5.585, 14.85], [-8.004, -2.469, 14.836], [-4.087, -0.574, 15.465], [-4.248, -4.044, 15.419], [-4.206, -7.503, 15.461], [-6.05, -2.635, 17.309], [-1.93, -1.332, 17.334], [-10.068, -7.523, 17.443], [-6.066, -5.925, 17.258], [-1.913, -4.426, 17.175], [-7.957, -3.811, 19.368], [-3.946, -2.183, 19.442], [0.037, -0.569, 19.497], [-7.906, -7.032, 19.445], [-3.93, -5.331, 19.364], [-5.963, -4.651, 21.545], [-1.958, -3.053, 21.539], [-5.939, -1.423, 21.555], [-5.937, -7.784, 21.624], [-10.019, -6.263, 21.501], [-8.124, -5.127, 23.612], [-4.064, -3.523, 23.648], [-8.041, -1.889, 23.605], [-4.044, -0.297, 23.688], [-3.966, -6.749, 23.788]]}, "structure_relaxed_in_r2scan": {"lattice_angstrom": [[-8.024, 0.0, 0.0], [-4.012, -8.024, 0.0], [-0.37, 1.715, 41.503]], "species": ["Sn", "Sn", "Sn", "Sn", "Sn", "Sn", "Sn", "Sn", "Sn", "Sn", "P", "P", "P", "P", "In", "In", "In", "In", "P", "P", "P", "P", "Al", "Al", "Al", "Al", "P", "P", "P", "P", "In", "In", "In", "In", "P", "P", "P", "P", "Al", "Al", "Al", "Al", "P", "P", "P", "P", "In", "In", "In", "In", "P", "P", "P", "P", "Al", "Al", "Al", "Al", "P", "P", "P", "P", "In", "In", "In", "In", "P", "P", "P", "P", "Al", "Al", "Al", "Al", "P", "P", "P", "P", "Sn", "Sn", "Sn", "Sn", "Sn", "Sn", "Sn", "Sn", "Sn", "Sn", "Sn", "Sn", "Sn", "Sn", "Sn", "Sn", "Sn", "Sn", "Sn", "Sn", "Sn", "Sn", "Sn", "Sn", "Sn", "Sn", "Sn", "Sn", "Sn"], "cartesian_positions_angstrom": [[-9.859, -6.49, -15.876], [-5.959, -5.108, -15.744], [-2.004, -0.084, -15.946], [-1.419, -3.444, -15.402], [-7.183, -1.384, -15.127], [-4.198, -2.014, -14.792], [-3.976, -7.519, -12.97], [-8.094, -4.64, -13.026], [-8.064, -7.626, -12.976], [-4.131, -4.513, -13.05], [-6.013, -8.022, -11.424], [-10.106, -4.102, -11.432], [-10.039, -7.992, -11.336], [-6.106, -4.06, -11.426], [-2.025, -2.052, -9.92], [-6.045, -2.036, -9.877], [-10.062, -6.01, -9.771], [-6.05, -6.041, -9.829], [-4.022, -2.022, -8.332], [-8.056, -2.024, -8.325], [-8.037, -6.023, -8.26], [-4.057, -6.023, -8.26], [-4.029, -4.007, -6.991], [-8.036, -4.01, -6.987], [-4.028, -0.021, -6.999], [-8.047, -0.021, -6.998], [-2.02, -4.01, -5.694], [-6.03, -4.005, -5.69], [-10.046, -8.032, -5.701], [-6.035, -8.033, -5.694], [-10.03, -6.018, -4.14], [-6.018, -6.018, -4.14], [-6.018, -2.006, -4.14], [-2.006, -2.006, -4.14], [-8.024, -6.018, -2.588], [-4.012, -6.018, -2.588], [-4.012, -2.006, -2.588], [-8.024, -2.006, -2.588], [-8.024, -4.012, -1.294], [-4.012, -4.012, -1.294], [-8.024, -8.024, -1.294], [0.0, 0.0, -1.294], [-2.006, -4.012, 0.0], [-6.018, -4.012, 0.0], [-10.03, -8.024, 0.0], [-6.018, -8.024, 0.0], [-10.03, -6.018, 1.552], [-6.018, -6.018, 1.552], [-6.018, -2.006, 1.552], [-2.006, -2.006, 1.552], [-8.024, -6.018, 3.104], [-4.012, -6.018, 3.104], [-4.012, -2.006, 3.104], [-8.024, -2.006, 3.104], [-8.024, -4.012, 4.398], [-4.012, -4.012, 4.398], [-8.024, -8.024, 4.398], [0.0, 0.0, 4.398], [-2.007, -4.014, 5.704], [-6.015, -4.009, 5.703], [-10.028, -8.03, 5.696], [-6.016, -8.029, 5.693], [-6.007, -6.025, 7.246], [-2.002, -2.004, 7.257], [-6.009, -2.003, 7.264], [-10.025, -6.029, 7.252], [-4.001, -1.974, 8.817], [-8.02, -2.027, 8.818], [-4.007, -6.065, 8.801], [-8.011, -6.011, 8.802], [-3.988, -4.027, 10.04], [-8.028, -0.043, 10.137], [-8.007, -4.027, 10.125], [-8.011, -7.982, 10.136], [-2.02, -4.05, 11.377], [-5.955, -4.017, 11.37], [-6.016, 0.015, 11.437], [-2.002, -0.0, 11.471], [-10.452, -6.006, 13.08], [-2.427, -2.076, 13.04], [-5.601, -2.017, 13.037], [-5.62, -5.971, 13.086], [-8.052, -5.566, 14.915], [-8.002, -2.48, 14.849], [-4.119, -0.599, 15.408], [-4.213, -4.005, 15.324], [-4.248, -7.553, 15.461], [-6.062, -2.603, 17.252], [-1.957, -1.345, 17.33], [-10.051, -7.537, 17.439], [-6.006, -5.836, 17.253], [-1.971, -4.466, 17.23], [-7.963, -3.799, 19.329], [-4.013, -2.178, 19.423], [-0.014, -0.522, 19.44], [-7.852, -7.045, 19.328], [-3.936, -5.314, 19.365], [-5.918, -4.604, 21.554], [-1.973, -2.966, 21.624], [-6.022, -1.365, 21.502], [-5.984, -7.791, 21.639], [-9.937, -6.25, 21.449], [-8.161, -5.085, 23.519], [-4.109, -3.514, 23.709], [-8.008, -1.931, 23.643], [-4.1, -0.39, 23.631], [-3.974, -6.651, 23.56]]}}], "notes_on_the_results": {"notes": ["in cells 1 and 2 the two interfaces together are rich in the semiconductor's anions, as the search could choose among a face's endings and add atoms; a real contact with fewer to draw on could have another barrier", "in cell 1 part of the thin contact has sheared or left its crystal's sites, and the interface energy includes what that gained", "the search could add or remove atoms at the chemical potentials given, as if from a reservoir, and the interface energy includes what that gained; had the two crystals been their only source, with pure elements left over or the alloy's proportions shifted, the same cells would give 0.62 J/m², or less if those elements reacted in turn", "along (001) this ordered alloy is a stack of pure planes, and the search tried only three of each face's four endings, so which parent compound's layer meets the contact, and a surplus of up to a plane, may come from that limit or from only a slight preference"]}, "run_times": ["structure search with the learned potential PET-MAD, 2 runs (107 to 150 atoms): 462 to 711 s each on 16 vCPUs (AMD EPYC).", "r²SCAN relaxation in our DFT code, 2 runs (107 to 150 atoms): 107 to 112 s each on 16 vCPUs (AMD EPYC).", "r²SCAN single point in our DFT code (150 atoms): 456 s on 60 vCPUs (Intel Xeon).", "r²SCAN single point in our DFT code (107 atoms): 191 s on 16 vCPUs (Intel Xeon)."]}